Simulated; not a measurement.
{"stack_from_the_bottom_up": "Mo(110) | about 7.5 O atoms per nm² | Cu(111)", "subject": "The electrical resistance and the adhesion of a join that holds foreign atoms, such as an etch, a precursor or the air leaves, as at the floor of a via in a chip's wiring.", "series": ["Mo(110) | about 7.5 O atoms per nm² | another conductor (what changes is that conductor, and with it the match of the lattices)", "Cu(111) | about 7.5 O atoms per nm² | another conductor (what changes is that conductor, and with it the match of the lattices)", "O between Mo(110) and Cu(111) (what changes is its amount)", "About 7.5 foreign atoms per nm² between Mo(110) and Cu(111) (what changes is their element)"], "method": {"structure": "Plane-wave PAW r²SCAN in our DFT code, at 0 K, with a smooth cutoff centred on 540 eV and no spin–orbit coupling. The slab has 128 atoms and 77 Å², with vacuum beyond it and a dipole correction. Its crystals share one plane lattice, at which each bulk was relaxed along the normal. Each lead's outer planes keep that bulk's spacing, and the upper ones move as one block. The rest was relaxed with 12 k-points in the plane and 0.2 eV of Gaussian smearing, without spin.", "search": "The learned potentials PET-MAD-XS and PET-MAD proposed forms, in 1,305 relaxations and short anneals. Those varied each crystal's translation and twin, the foreign atoms' places, and the number of each lead's atoms at its face (by whole formula units), which come from or go to its bulk. 3 of 4 independent searches ended within 0.01 J/m² of PET-MAD's lowest. r²SCAN relaxed 12 forms, and the lowest that kept both leads' crystals whole is given. The faces, their orientation and the repeat were chosen, and the foreign atoms were kept at the join and from forming a gas's molecules, so their loss wasn't tried.", "resistance": "Landauer transmission at zero bias between two semi-infinite perfect crystals, from plane-wave PAW DFT in our DFT code, in r²SCAN, PBEsol and LAK (the meta-GGA of Lebeda, Aschebrock and Kümmel), all on one structure. The junction's potential comes from a slab of 253 atoms, with about 15 Å or more of each crystal, k-points that span 38 Å or more, a Gaussian smearing of 0.1 eV and no search for lower electronic states. Each crystal's potential comes from a bulk run of its own. The plane waves fade out smoothly around 540 eV in r²SCAN, 510 eV in PBEsol and 570 eV in LAK. The conductance per area, G, is averaged over the electrons' energies at 300 K, with the atoms at rest, and is summed over 58 inequivalent k-points in r²SCAN, on a fixed mesh of 14×8. With G₁ and G₂ the perfect crystals' ballistic conductances, the specific resistance is 1/G − (1/G₁ + 1/G₂)/2, a formula that takes the arriving electrons' directions to be randomised. 1 fΩ m² is 10⁻¹⁵ Ω m².", "adhesion": "The work of separation is the least that was found for a cut at the join, with the foreign atoms free to take any place on either face, so a fast crack may need more. The leads' atoms only relax after each such move, though that can rebuild a face. None comes from or goes to the bulk on parting, so the faces keep any vacancies of the join. The potentials relaxed 938 partings, and r²SCAN their best 5. Those came from two independent searches, whose works differed by 0.02 J/m² (1.3%). They tried other places for the foreign atoms only in cuts that ran among them or within about a plane of the nearest, though then from any depth, and only relaxed the other cuts. Each half keeps the stack's plane lattice, and was shaken and relaxed by r²SCAN, with no other search for reconstructions. The energies are single points with 22 k-points and 0.15 eV of smearing, extrapolated to none, each with a search for lower electronic states, which tries other magnetic orders in r²SCAN only. PBEsol and RPBE use r²SCAN's structures, scaled evenly to their own mean volume of the two leads."}, "checks_and_errors": {"resistance": "This method missed its lab check. On sharp joins of 27 pairs of elemental metals, the main method differed from the resistances measured in cold, mostly sputtered multilayers by a factor of 1.8 on average, with 16 too high, and several off by over threefold. A magnet counted by a quarter of the sum of its two spins' resistances. Without the 4 pairs that mix most in those samples the mean factor was 1.6. Where two pairs' measurements differ by over 75%, it ordered them rightly 83% of the time. Through a layer of h-BN it was many orders of magnitude under the one measurement, whose transferred sheet may not have been in clean contact. We found no usable measurement for a conducting liner, a residue or a compound's join. As a second code, SIESTA with TBtrans repeated 88 of our smaller junctions in PBEsol, on the same structures and by the same formula. Of those, 53 had a liner or residue, and 81 were drawn at random. It gave no result on 2 more. It hadn't finished 2 more. Our DFT code's whole resistance differed from SIESTA's by a median 1.9%, and by at most 17%.", "adhesion": "Works of adhesion missed our lab check, on 12 similar pairs, nearly all with Cu. Clean cells at 0 K differed from the measurements, most of which were made hot, by 99% of their size on average (10 too high).", "our_tests_of_these_stacks": "In 12 stacks, longer leads with refined k-points moved the resistance by under 4%, but by 9% through graphene. In eight, denser k-points moved the work by under 1%. The structure is far less sure. Nearly tied forms have differed twofold in resistance. In ten such joins a repeat of 1.6 to 2 times the area, with nearly the same amount, changed the resistance by a median 11% and by up to 33%. It changed the work by a median 11% and by up to 43%, except that the weakest join's doubled. Those changes include any misses of the searches. In 12 drawn at random, a search of twice the effort from another seed ended over 0.01 J/m² lower twice and higher twice, by up to 0.09 J/m² (about 4% of a typical work). ", "limits": "A join with foreign atoms is in the lowest form that was found with the conductors' faces free to rearrange, and not as a process would leave it. Leads of one conductor are aligned or twinned, so their clean join has no ordinary grain boundary and little or no resistance, whereas two conductors' has its own. The repeat is too small for wide islands. Semilocal functionals can make an oxide or a halide conduct too well."}, "layers_in_r²SCAN": {"lower Mo": {"crystal": "bcc", "surface_cells": 11, "principal_strains_in_the_plane_percent": [1.7, -1.5], "strain_along_the_normal_percent": 0.0}, "O": {"atoms": {"O": 6}, "atoms_per_nm2": 7.8, "range_of_their_heights_A": 0.08}, "upper Cu": {"crystal": "fcc", "surface_cells": 14, "principal_strains_in_the_plane_percent": [1.5, -1.7], "strain_along_the_normal_percent": 0.0, "least_angle_between_its_closest_rows_and_those_of_the_crystal_below_deg": 4}, "atoms_added_to_the_lower_and_the_upper_lead's_perfect_face": [0, -3]}, "resistance": {"by_method": {"r²SCAN": {"specific_resistance_fOhm_m2": 1.33, "conductance_per_fOhm_m2": 0.4521, "perfect_crystal's_ballistic_conductance_per_fOhm_m2": {"lower Mo": 1.15, "upper Cu": 1.12}, "percent_of_channels_reflected": {"lower Mo": 60.8, "upper Cu": 59.5}, "percent_that_must_reflect_for_want_of_a_channel_at_the_same_wavevector_of_this_cell": {"lower Mo": 8.0, "upper Cu": 5.0}, "change_in_the_resistance_on_every_other_k_point_percent": -0.3}, "PBEsol": {"specific_resistance_fOhm_m2": 1.27, "conductance_per_fOhm_m2": 0.4685, "perfect_crystal's_ballistic_conductance_per_fOhm_m2": {"lower Mo": 1.2, "upper Cu": 1.11}, "percent_of_channels_reflected": {"lower Mo": 60.8, "upper Cu": 57.9}, "percent_that_must_reflect_for_want_of_a_channel_at_the_same_wavevector_of_this_cell": {"lower Mo": 10.0, "upper Cu": 3.0}, "change_in_the_resistance_on_every_other_k_point_percent": -0.3}, "LAK": {"specific_resistance_fOhm_m2": 1.39, "conductance_per_fOhm_m2": 0.4362, "perfect_crystal's_ballistic_conductance_per_fOhm_m2": {"lower Mo": 1.1, "upper Cu": 1.12}, "percent_of_channels_reflected": {"lower Mo": 60.4, "upper Cu": 60.9}, "percent_that_must_reflect_for_want_of_a_channel_at_the_same_wavevector_of_this_cell": {"lower Mo": 5.0, "upper Cu": 7.0}, "change_in_the_resistance_on_every_other_k_point_percent": -0.2}}, "range_across_methods_as_percent_of_their_mean": 9.3, "what_it_adds_to_a_via_of_10_by_10_nm_in_r²SCAN_ohm": 13.3}, "adhesion": {"the weakest cut": {"work_of_separation_J_m2": {"r²SCAN": 1.84, "PBEsol": 1.91, "RPBE": 1.09}, "O_atoms_on_each_half": {"lower": 6, "upper": 0}, "outer_layers_of_each_relaxed_half_ending_at_its_face": {"lower": "11 Mo / 11 Mo / 6 O", "upper": "14 Cu / 14 Cu / 11 Cu"}, "work_functions_of_the_parted_faces_in_r²SCAN_eV": {"lower half": 5.1, "upper half": 4.57}}}, "other_low_forms": [{"r²SCAN_energy_over_the_given_form_J_m2": 0.005, "r²SCAN_specific_resistance_fOhm_m2": 1.36}, {"r²SCAN_energy_over_the_given_form_J_m2": 0.025, "r²SCAN_specific_resistance_fOhm_m2": 1.35}], "with_copper_for_comparison": {"Cu(111) | about 7.5 O atoms per nm² | Cu(111)": {"specific_resistance_fOhm_m2": {"r²SCAN": 1.27, "PBEsol": 1.19, "LAK": 1.32}, "work_of_separation_J_m2": {"r²SCAN": 1.55, "PBEsol": 1.49, "RPBE": 0.67}}}, "bonds_and_charges_in_r²SCAN": {"O": {"its_atoms": {"O": {"atoms": 6, "mean_bader_charge_e": -1.14}}, "their_neighbours": {"O-O": {"shortest_A": 2.61}, "O-Cu": {"shortest_A": 1.91, "within_2.38_A": {"for_each_atom": 1.0, "mean_A": 1.92}}, "O-Mo": {"shortest_A": 2.0, "within_2.53_A": {"for_each_atom": 3.0, "mean_A": 2.07}}}, "the_leads'_atoms_that_it_touches_beyond_that_range": {"Mo": {"atoms": 9, "mean_bader_charge_e": 0.6}, "Cu": {"atoms": 6, "mean_bader_charge_e": 0.24}}}, "the leads' deeper relaxed planes": {"lower Mo": {"Mo": {"atoms": 22, "mean_bader_charge_e": 0.02}}, "upper Cu": {"Cu": {"atoms": 28, "mean_bader_charge_e": 0.0}}}, "net_bader_charge_e_per_nm2": {"O": -8.8}}, "notes": ["From the bottom up, the repeat's layers of atoms around the O are 11 Mo / 11 Mo / 6 O / 11 Cu / 14 Cu, with 2.2, 1.2, 1.4 and 2.1 Å between their mean heights. The plane there that the fewest bonds between the leads' atoms cross has 58% as many as in the lower crystal, counting a bond as fading from 2.77 to 3.09 Å."], "structure": {"about": "The relaxed slab. Its first 22 atoms and its next 28 are perfect crystal, which the lower and the upper lead continue.", "cell_A": [[6.7784, 0.0, 0.0], [-0.1807, 11.4158, 0.0], [0.0, 0.0, 33.0]], "atoms_A": [["Mo", 1.15, 5.189, 8.729], ["Mo", 3.632, 4.151, 8.729], ["Mo", 6.113, 3.113, 8.729], ["Mo", 1.816, 2.076, 8.729], ["Mo", 4.297, 1.038, 8.729], ["Mo", 0.0, 0.0, 8.729], ["Mo", 2.301, 10.378, 8.729], ["Mo", 4.782, 9.34, 8.729], ["Mo", 0.485, 8.302, 8.729], ["Mo", 2.966, 7.265, 8.729], ["Mo", 5.447, 6.227, 8.729], ["Mo", 1.483, 3.632, 6.5], ["Mo", 3.964, 2.595, 6.5], ["Mo", 6.446, 1.557, 6.5], ["Mo", 2.149, 0.519, 6.5], ["Mo", 4.449, 10.897, 6.5], ["Mo", 0.152, 9.859, 6.5], ["Mo", 2.633, 8.821, 6.5], ["Mo", 5.115, 7.784, 6.5], ["Mo", 0.818, 6.746, 6.5], ["Mo", 3.299, 5.708, 6.5], ["Mo", 5.78, 4.67, 6.5], ["Cu", 2.337, 0.627, 24.243], ["Cu", 6.682, 1.443, 24.243], ["Cu", 4.248, 2.258, 24.243], ["Cu", 1.814, 3.073, 24.243], ["Cu", 6.159, 3.889, 24.243], ["Cu", 3.725, 4.704, 24.243], ["Cu", 1.291, 5.52, 24.243], ["Cu", 5.636, 6.335, 24.243], ["Cu", 3.202, 7.151, 24.243], ["Cu", 0.768, 7.966, 24.243], ["Cu", 5.113, 8.781, 24.243], ["Cu", 2.679, 9.597, 24.243], ["Cu", 0.245, 10.412, 24.243], ["Cu", 4.59, 11.228, 24.243], ["Cu", 3.768, 0.862, 26.308], ["Cu", 1.334, 1.677, 26.308], ["Cu", 5.679, 2.493, 26.308], ["Cu", 3.245, 3.308, 26.308], ["Cu", 0.811, 4.124, 26.308], ["Cu", 5.156, 4.939, 26.308], ["Cu", 2.722, 5.754, 26.308], ["Cu", 0.288, 6.57, 26.308], ["Cu", 4.633, 7.385, 26.308], ["Cu", 2.199, 8.201, 26.308], ["Cu", 6.544, 9.016, 26.308], ["Cu", 4.11, 9.832, 26.308], ["Cu", 1.676, 10.647, 26.308], ["Cu", 6.202, 0.047, 26.308], ["Mo", -0.038, 9.846, 15.502], ["Mo", 2.569, 8.81, 15.504], ["Mo", 5.054, 7.761, 15.468], ["Mo", 0.788, 6.717, 15.471], ["Mo", 3.238, 5.639, 15.501], ["Mo", 5.815, 4.648, 15.413], ["Mo", 1.426, 3.583, 15.355], ["Mo", 3.882, 2.499, 15.343], ["Mo", 6.354, 1.49, 15.36], ["Mo", 2.039, 0.562, 15.34], ["Mo", 4.376, 10.891, 15.353], ["Mo", 0.463, 8.291, 13.253], ["Mo", 2.939, 7.253, 13.231], ["Mo", 5.422, 6.241, 13.225], ["Mo", 1.152, 5.22, 13.199], ["Mo", 3.625, 4.171, 13.184], ["Mo", 6.085, 3.132, 13.171], ["Mo", 1.785, 2.1, 13.156], ["Mo", 4.285, 1.015, 13.154], ["Mo", -0.185, 11.392, 13.167], ["Mo", 2.268, 10.345, 13.2], ["Mo", 4.757, 9.303, 13.207], ["Mo", 0.82, 6.748, 10.966], ["Mo", 3.304, 5.722, 10.959], ["Mo", 5.788, 4.681, 10.958], ["Mo", 1.49, 3.641, 10.952], ["Mo", 3.962, 2.601, 10.943], ["Mo", 6.445, 1.552, 10.941], ["Mo", 2.15, 0.506, 10.94], ["Mo", 4.447, 10.881, 10.951], ["Mo", 0.151, 9.845, 10.959], ["Mo", 2.63, 8.807, 10.969], ["Mo", 5.123, 7.779, 10.979], ["Cu", 1.937, 3.146, 18.256], ["Cu", 4.865, 0.078, 18.259], ["Cu", 6.276, 4.06, 18.254], ["Cu", 3.789, 4.909, 18.241], ["Cu", 1.403, 5.622, 17.825], ["Cu", 5.731, 6.481, 17.721], ["Cu", 3.236, 7.316, 17.681], ["Cu", 0.777, 8.18, 17.716], ["Cu", 5.145, 9.015, 17.823], ["Cu", 2.704, 9.717, 18.231], ["Cu", 0.278, 10.595, 18.26], ["Cu", 6.253, 0.172, 20.234], ["Cu", 3.781, 0.99, 20.193], ["Cu", 1.373, 1.759, 20.169], ["Cu", 5.725, 2.578, 20.141], ["Cu", 3.336, 3.416, 20.192], ["Cu", 0.913, 4.228, 20.172], ["Cu", 5.241, 5.071, 20.171], ["Cu", 2.748, 5.891, 20.102], ["Cu", 0.328, 6.662, 19.923], ["Cu", 4.657, 7.485, 19.876], ["Cu", 2.221, 8.287, 20.046], ["Cu", 6.59, 9.095, 20.05], ["Cu", 4.2, 9.95, 20.122], ["Cu", 1.735, 10.763, 20.21], ["Cu", 0.913, 0.385, 22.227], ["Cu", 5.248, 1.212, 22.22], ["Cu", 2.816, 2.03, 22.217], ["Cu", 0.384, 2.844, 22.208], ["Cu", 4.743, 3.667, 22.21], ["Cu", 2.304, 4.49, 22.215], ["Cu", 6.656, 5.301, 22.189], ["Cu", 4.2, 6.115, 22.166], ["Cu", 1.749, 6.918, 22.135], ["Cu", 6.095, 7.71, 22.081], ["Cu", 3.68, 8.525, 22.124], ["Cu", 1.24, 9.335, 22.187], ["Cu", 5.602, 10.143, 22.209], ["Cu", 3.174, 10.971, 22.217], ["O", 0.559, 0.171, 16.625], ["O", 4.845, 1.122, 16.635], ["O", 6.666, 3.128, 16.598], ["O", 4.238, 4.115, 16.552], ["O", 2.801, 10.63, 16.554], ["O", 2.372, 2.206, 16.635]]}, "run_times": ["r²SCAN relaxation of a bulk crystal, in our DFT code, 2 runs (1 atoms): 4 to 5 s each on 8 vCPUs (AMD EPYC).", "r²SCAN relaxation of the bulk crystals on their common plane lattice, in our DFT code (1 atoms): 91 s on 8 vCPUs (AMD EPYC).", "search for the stack's forms with the learned potentials PET-MAD-XS and PET-MAD, 4 runs (128 to 131 atoms): 1,829 to 4,468 s each on 16 vCPUs (AMD EPYC, Intel Xeon).", "r²SCAN relaxation of the stack, in our DFT code, 11 runs (127 to 131 atoms): 38 to 53 s each on one H200.", "r²SCAN single point of a strained bulk crystal, in our DFT code (1 atoms): 146 s on 8 vCPUs (AMD EPYC).", "r²SCAN relaxation of the stack, in our DFT code (128 atoms): 43 s on one H100.", "r²SCAN single point, in our DFT code, 5 runs (61 to 128 atoms): 29 to 99 s each on one H200.", "search for the weakest cut with the learned potentials PET-MAD-XS and PET-MAD, 2 runs (128 atoms): 242 to 367 s each on 16 vCPUs (AMD EPYC, Intel Xeon).", "r²SCAN relaxation of one of the parted halves, in our DFT code, 10 runs (60 to 68 atoms): 9 to 17 s each on one H200.", "PBEsol relaxation of a bulk crystal, in our DFT code, 2 runs (1 atoms): 4 to 7 s each on 8 vCPUs (AMD EPYC).", "PBEsol single point, in our DFT code, 3 runs (61 to 128 atoms): 20 to 41 s each on one H200.", "RPBE relaxation of a bulk crystal, in our DFT code, 2 runs (1 atoms): 5 to 6 s each on 8 vCPUs (AMD EPYC).", "RPBE single point, in our DFT code, 3 runs (61 to 128 atoms): 18 to 46 s each on one H200.", "r²SCAN transmission in our DFT code, 3 runs (253 atoms): 135 to 144 s each on one H200.", "PBEsol transmission in our DFT code (253 atoms): 126 s on one H200.", "LAK transmission in our DFT code (253 atoms): 166 s on one H200."]}